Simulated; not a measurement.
{"formula": "AgCSO3F3", "space_group": "R-3", "property": "Bader charges", "method": {"name": "r²SCAN+rVV10, with Bader's analysis of the density", "program": "our DFT code", "known_error": "In our tests on over 100 crystals, our DFT code's and VASP's mean charges of an element differed by 0.01 e in the median, and by about 0.3 e at most, in perchlorates, where our DFT code's match a calculation with all the electrons."}, "notes": ["A Bader charge is not an oxidation state: in a salt it's usually smaller, and in an alloy it also counts how the atoms share the space.", "Our own script averages the atoms' charges, and gives any maximum of the density on a bond between two like atoms of a non-metal or metalloid to those atoms.", "The remaining notes are on the crystal's structure and ground state.", "r²SCAN+rVV10 puts Cu's and Ag's filled d levels too high, so such a compound's gap is typically 0.8 to 1.5 eV too narrow, and can close."], "values": {"mean_charges_e": {"Ag": 0.76, "C": 1.91, "S": 3.41, "O": -1.37, "F": -0.66}, "mean_basin_volumes_Å3": {"Ag": 16.8, "C": 3.2, "S": 5.0, "O": 15.5, "F": 15.9}}, "structure": {"cell": {"a": 5.147, "c": 32.538}, "sites": [["Ag", "6c", 0, 0, 0.1654], ["C", "6c", 0, 0, 0.3831], ["S", "6c", 0, 0, 0.4399], ["O", "18f", 0.0072, 0.2784, 0.451], ["F", "18f", 0.0277, 0.2562, 0.6304]], "relaxed_in": "r²SCAN+rVV10", "starting_structure": "a measured one from the Crystallography Open Database"}, "ground_state": {"method": "r²SCAN+rVV10", "program": "our DFT code", "energy_above_hull_meV_per_atom": 127, "magnetic_order": "none"}, "notes_on_the_results": {"notes": ["The basins leave out 4% of the cell, where the density is under 0.001 electrons per bohr³.", "The remaining notes are on the crystal's structure and ground state.", "Its volume ends 6% smaller than in the measured structure from which it began. The calculation leaves out thermal and zero-point expansion."]}, "run_times": {"this_property": ["Our DFT code, r²SCAN+rVV10 single point with Bader charges (18 atoms, 196 k-points): 8 s on 16 vCPUs (AMD EPYC)."]}}